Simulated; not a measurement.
{"formula": "MgZnSe2", "space_group": "P-4m2", "property": "core-level shift in X-ray photoemission", "of": {"line": "Mg 2p", "reference": "magnesium, in space group 194"}, "method": {"name": "r²SCAN without spin–orbit coupling, with a core electron taken out of one atom in a supercell of 32 atoms, and the valence electrons relaxed (ΔSCF). Our own script subtracts the reference crystal's result", "program": "VASP 6.6.1, with our DFT code and pydefect 0.10.1 for a charged supercell's images", "known_error": "In our tests on 31 lines of mostly covalent crystals with a gap and no oxygen or halogen, it missed the measured shifts by 0.3 eV on average, usually too high, and by about 0.9 in diamond, AlN and ZnS, while in ionic oxides most shifts were about 1 eV too high."}, "notes": ["The hole leaves the supercell charged. The screening part includes a correction of +0.43 eV for its periodic images, with the electrons' permittivity of 5.1 to 5.3 that our DFT code gives in r²SCAN.", "Counted from the valence band's top, as the known error's measurements of such crystals are too, a shift tells as much of that top as of the atom's charge. Counted from the Fermi level, as most spectra are, the line would lie higher by up to that top's real distance from the conduction band. The top is r²SCAN's, whose error differs between kinds of state, so a small shift between two crystals with unlike tops may be the functional's.", "A positive shift is a higher binding energy than the reference's. The initial-state part is from the level's depth in the ground state, and the screening part is positive where the hole is screened less well than in the reference. Satellites, vibrations and surfaces are left out.", "The level's depth is from the crystal's own cell, and the screening part from two runs of the supercell with the same settings, with the hole and without. There the hole's atom is a species of its own, and the others may have softer PAW files.", "The reference was calculated at its measured structure.", "The remaining notes are on the crystal's structure and ground state.", "The gap in r²SCAN+rVV10 is typically 20 to 30% too narrow, by our tests."], "caution": "The crystal's structure or ground state is in some doubt; see the notes after the results.", "structure": {"cell": {"a": 4.08, "c": 5.817}, "sites": [["Mg", "1a", 0, 0, 0], ["Zn", "1c", 0.5, 0.5, 0.5], ["Se", "2g", 0, 0.5, 0.2629]], "relaxed_in": "r²SCAN+rVV10", "starting_structure": "an ordered model of a disordered alloy, made by putting other elements into a structure from the Materials Project or the Crystallography Open Database and relaxing it with the learned potential PET-OMat"}, "values": {"binding_energy_from_the_valence_band_top_eV": 49.25, "binding_energy_shift_eV": -0.25, "initial_state_part_eV": -1.53, "screening_part_eV": 1.28, "counted_from": "the valence band's top", "reference_counted_from": "the Fermi level"}, "ground_state": {"method": "r²SCAN+rVV10", "program": "our DFT code", "energy_above_hull_meV_per_atom": 30, "magnetic_order": "none"}, "notes_on_the_results": {"notes": ["The remaining notes are on the crystal's structure and ground state.", "Another structure of this formula, one from Alexandria in space group Pna2_1, lies 6 meV per atom below the crystal."]}, "run_times": {"this_property": ["Our DFT code, r²SCAN DFPT permittivity and Born charges with their ground state (4 atoms, 245 k-points, 245-point k-mesh for the density and further k-points of its own for the field's response): 21 s on 4 vCPUs (AMD EPYC).", "pydefect, image-charge correction: 2 s on 4 vCPUs (AMD EPYC).", "Its runs, timed or not, include those on its reference."]}}